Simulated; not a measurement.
{"formula": "C17H15BrOS", "space_group": "P2_1", "property": "band gap", "method": {"name": "HSE06, without phonons or spin–orbit coupling, but for the values that name the coupling", "program": "dft", "known_error": ""}, "notes": ["HSE06's band edges were sought on its k-mesh, at points where the ground state's bands lie at or near their edges, and where its own levels pointed to a narrower gap. So a place that symmetry doesn't fix is usually taken from those bands, and is only rough.", "Coordinates of k are in the reciprocal axes of the conventional cell."], "values": {"band_gap_eV": 3.32, "gap_type": "indirect", "valence_top_at": "zone-boundary point k = (0.5, 0, −0.5)", "conduction_bottom_at": "near k = (0, 0.33, 0)", "least_direct_gap_eV": 3.4, "least_direct_gap_at": "zone-boundary point k = (0.5, 0, −0.5)", "band_gap_with_spin_orbit_eV": 3.32}, "structure": {"cell": {"a": 5.111, "b": 10.43, "c": 13.313, "beta": 99.36}, "sites": [["C", "2a", -0.0017, 0, 0.3098], ["C", "2a", 0.0305, 0.3196, 0.2481], ["C", "2a", 0.0621, 0.6312, 0.5394], ["C", "2a", 0.0922, 0.1568, 0.8731], ["C", "2a", 0.0754, 0.7721, 0.1186], ["C", "2a", 0.0799, 0.875, 0.1847], ["C", "2a", 0.1284, 0.5243, 0.6025], ["C", "2a", 0.1752, 0.0662, 0.2612], ["C", "2a", 0.1814, 0.6511, 0.4544], ["C", "2a", 0.2321, 0.9853, 0.1802], ["C", "2a", 0.2382, 0.786, 0.045], ["C", "2a", 0.3187, 0.4378, 0.5775], ["C", "2a", 0.3695, 0.5642, 0.4323], ["C", "2a", 0.3958, -0.005, 0.1062], ["C", "2a", 0.3981, 0.8946, 0.0377], ["C", "2a", 0.4396, 0.4573, 0.4928], ["C", "2a", 0.4352, 0.4016, 0.0452], ["H", "2a", 0.0347, 0.1106, 0.799], ["H", "2a", 0.0341, 0.8117, 0.8339], ["H", "2a", 0.073, 0.0871, 0.9324], ["H", "2a", 0.0886, 0.1976, 0.4443], ["H", "2a", 0.0963, 0.4172, 0.2669], ["H", "2a", 0.1317, 0.7954, 0.7114], ["H", "2a", 0.1246, 0.7325, 0.405], ["H", "2a", 0.3014, 0.1834, 0.8796], ["H", "2a", 0.2429, 0.7082, -0.009], ["H", "2a", 0.2638, 0.4638, 0.0236], ["H", "2a", 0.3733, 0.3548, 0.6253], ["H", "2a", 0.4143, 0.8901, 0.5259], ["H", "2a", 0.3635, 0.3071, 0.0632], ["H", "2a", 0.5193, 0.0791, 0.1032], ["H", "2a", 0.5488, 0.4394, 0.1159], ["O", "2a", 0.0618, 0.3833, 0.737], ["S", "2a", 0.3158, 0.2177, 0.2881], ["Br", "2a", 0.468, 0.0912, 0.6846]], "relaxed_in": "r²SCAN+rVV10", "starting_structure": "a measured one from the Crystallography Open Database"}, "ground_state": {"method": "r²SCAN+rVV10", "program": "dft", "energy_above_hull_meV_per_atom": 167, "band_gap_eV": 2.68, "magnetic_order": "none"}, "notes_on_the_results": {"notes": ["Spin–orbit coupling doesn't change the gap in r²SCAN on this structure, and so is taken not to change HSE06's.", "The remaining notes are on the crystal's structure and ground state.", "Its volume ends 7% smaller than in the measured structure from which it began. The calculation leaves out thermal and zero-point expansion."]}, "run_times": {"this_property": ["HSE06 single point with band energies (70 atoms, 20 k-points, bands at 7 k-points): 2.0 min on 32 vCPUs (Intel Xeon).", "r²SCAN single point, 2 runs (70 atoms): 20 s (16 k-points) and 51 s (56 k-points) on 16 vCPUs (Intel Xeon).", "r²SCAN single point with band energies, 3 runs (70 atoms, 16 k-points): from 31 s (bands at 9 k-points) to 66 s (bands at 41 k-points) on 16 vCPUs (Intel Xeon), summing to 2.6 min.", "r²SCAN+SOC single point with band energies (70 atoms, 16 k-points, with a search for the band edges over many further k-points): 6.0 min on 16 vCPUs (Intel Xeon).", "Together these used 3.7 vCPU-hours.", "Of these, the runs added for a study of the band edges with spin–orbit coupling (methods run: r²SCAN, r²SCAN+SOC) used 2.6 vCPU-hours.", "A calculation may also rest on runs that weren't added for it."]}}